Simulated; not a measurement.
{"formula": "Ti4Co3Rh", "space_group": "R-3m", "property": "Bader charges", "method": {"name": "r²SCAN, with Bader's analysis of the density", "program": "our DFT code", "known_error": "In our tests on over 100 crystals, our DFT code's and VASP's mean charges of an element differed by 0.01 e in the median, and by about 0.3 e at most, in perchlorates, where our DFT code's match a calculation with all the electrons."}, "notes": ["Sites are numbered by element in the order of the structure's list, and are given only where an element's atoms differ by 0.05 e or more.", "A Bader charge is not an oxidation state: in a salt it's usually smaller, and in an alloy it also counts how the atoms share the space.", "Our own script averages the atoms' charges, and gives any maximum of the density on a bond between two like atoms of a non-metal or metalloid to those atoms.", "Electrons between the atoms, as in an electride, count as an atom's unless the density has a maximum there.", "The remaining notes are on the crystal's structure and ground state.", "r²SCAN puts the magnetic metals Cr, Fe and Co too low in energy beside many of their compounds, so one that has been made can seem unstable, most of all where that element is among its competing phases.", "r²SCAN can give a metal moments that are too large, or that the real one lacks, and can choose the wrong order."], "structure": {"cell": {"a": 4.266, "c": 20.938}, "sites": [["Ti", "6c", 0, 0, 0.1226], ["Ti", "6c", 0, 0, 0.3725], ["Co", "3a", 0, 0, 0], ["Co", "6c", 0, 0, 0.2502], ["Rh", "3b", 0, 0, 0.5]], "relaxed_in": "r²SCAN", "starting_structure": "a calculated one from the Alexandria database"}, "values": {"mean_charges_e": {"Ti": 1.36, "Co": -1.18, "Rh": -1.88}, "charges_of_unlike_sites_e": {"Co1": -1.32, "Co2": -1.12}, "mean_basin_volumes_Å3": {"Ti": 9.8, "Co": 16.5, "Rh": 21.3}}, "ground_state": {"method": "r²SCAN", "program": "our DFT code", "energy_above_hull_meV_per_atom": 3, "magnetic_order": "ferromagnetic"}, "run_times": {"this_property": ["Our DFT code, r²SCAN single point with Bader charges (8 atoms, 864 k-points, spin-polarised): 88 s on 4 vCPUs (AMD EPYC)."]}}